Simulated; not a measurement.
{"series": "Loss of OiPr from Al(OiPr)2Z as a radical, in the gas", "what_changes": "the ligand Z, which stays", "about": "These values are gathered from the members' own records, and the series may have further members that aren't given here. A pair of members is compared in the methods that have both. The methods disagree on it if two put it in opposite orders, each by more than any stated margin, and it's otherwise too close to tell if one is within that margin. Signs are counted likewise. A percentage is null where the mean size is within the margin. Agreement between methods doesn't show that they're right.", "quantities": [{"quantity": "the reaction's enthalpy at 298 K, in kJ/mol", "methods_and_checks": ["Single points, in Gaussian bases, on PBE0-D3(BJ) structures, with shared vibrational and spin–orbit terms. CCSD(T) is in a triple-zeta basis, with MP2's correction to quadruple zeta. A member may never have been made. The check that follows covers only the members that are marked as within it. On 36 measured main-group bond enthalpies (nearly all to H, halogens or alkyls, and none of them to Ga or In), ωB97M-V is off by a mean of 10 kJ/mol (3.1%), and passes the marks that were set beforehand."], "members": [{"member": "AlCl(OiPr)2 (Z = Cl)", "ωB97M-V": 485.8, "PBE0-D3(BJ)": 452.4, "r²SCAN-D4": 451.9, "ωB97M(2)": 480.1, "CCSD(T)": 487.7}, {"member": "Al(NMe2)(OiPr)2 (Z = NMe2, dimethylamido)", "ωB97M-V": 493.0, "PBE0-D3(BJ)": 457.4, "r²SCAN-D4": 454.4, "ωB97M(2)": 484.4, "CCSD(T)": 490.9}, {"member": "Al(OiPr)3 (Z = OiPr, isopropoxo)", "ωB97M-V": 494.5, "PBE0-D3(BJ)": 459.5, "r²SCAN-D4": 458.1, "ωB97M(2)": 485.6, "CCSD(T)": 493.3}], "agreement": {"margin": 4.0, "all methods": {"on_each_member's_sign": {"agree": 3, "disagree": 0}, "on_each_pair's_order": {"agree": 1, "disagree": 0, "too_close_to_tell": 2}}, "PBE0-D3(BJ) against ωB97M-V": {"on_each_member's_sign": {"agree": 3, "disagree": 0}, "on_each_pair's_order": {"agree": 2, "disagree": 0, "too_close_to_tell": 1}, "mean_difference": -34.7, "mean_absolute_difference_as_percent_of_the_mean_size": 7.1, "mean_absolute_difference_in_changes_between_members_as_percent_of_their_mean_size": 25.3}, "r²SCAN-D4 against ωB97M-V": {"on_each_member's_sign": {"agree": 3, "disagree": 0}, "on_each_pair's_order": {"agree": 1, "disagree": 0, "too_close_to_tell": 2}, "mean_difference": -36.3, "mean_absolute_difference_as_percent_of_the_mean_size": 7.4, "mean_absolute_difference_in_changes_between_members_as_percent_of_their_mean_size": 54.0}, "ωB97M(2) against ωB97M-V": {"on_each_member's_sign": {"agree": 3, "disagree": 0}, "on_each_pair's_order": {"agree": 2, "disagree": 0, "too_close_to_tell": 1}, "mean_difference": -7.73, "mean_absolute_difference_as_percent_of_the_mean_size": 1.6, "mean_absolute_difference_in_changes_between_members_as_percent_of_their_mean_size": 36.8}, "CCSD(T) against ωB97M-V": {"on_each_member's_sign": {"agree": 3, "disagree": 0}, "on_each_pair's_order": {"agree": 1, "disagree": 0, "too_close_to_tell": 2}, "mean_difference": -0.467, "mean_absolute_difference_as_percent_of_the_mean_size": 0.4, "mean_absolute_difference_in_changes_between_members_as_percent_of_their_mean_size": 46.0}}}, {"quantity": "the length of the bond that breaks, in Å", "methods_and_checks": ["Relaxed in PBE0-D3(BJ), in the DFT code. On 33 measured gas-phase bond lengths, PBE0-D3(BJ) is off by a mean of 0.009 Å (0.5%), and passes the marks that were set beforehand."], "members": [{"member": "AlCl(OiPr)2 (Z = Cl)", "PBE0-D3(BJ)": 1.674}, {"member": "Al(NMe2)(OiPr)2 (Z = NMe2, dimethylamido)", "PBE0-D3(BJ)": 1.686}, {"member": "Al(OiPr)3 (Z = OiPr, isopropoxo)", "PBE0-D3(BJ)": 1.684}]}]}